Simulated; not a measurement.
{"formula": "ZnMnGa4Se8", "space_group": "C2", "property": "Bader charges", "method": {"name": "r²SCAN+rVV10, with Bader's analysis of the density", "program": "our DFT code", "known_error": "In our tests on over 100 crystals, our DFT code's and VASP's mean charges of an element differed by 0.01 e in the median, and by about 0.3 e at most, in perchlorates, where our DFT code's match a calculation with all the electrons."}, "notes": ["Sites are numbered by element in the order of the structure's list, and are given only where an element's atoms differ by 0.05 e or more.", "A Bader charge is not an oxidation state: in a salt it's usually smaller, and in an alloy it also counts how the atoms share the space.", "Our own script averages the atoms' charges, and gives any maximum of the density on a bond between two like atoms of a non-metal or metalloid to those atoms.", "The remaining notes are on the crystal's structure and ground state.", "Without a U, the gap in r²SCAN+rVV10 of a compound with moments on an open d shell can be several times too narrow.", "r²SCAN+rVV10 can choose the wrong magnetic order, or give one to a crystal that really has none."], "values": {"mean_charges_e": {"Zn": 0.81, "Mn": 1.12, "Ga": 1.07, "Se": -0.78}, "charges_of_unlike_sites_e": {"Se1": -0.74, "Se2": -0.81, "Se3": -0.82, "Se4": -0.74}, "mean_basin_volumes_Å3": {"Zn": 14.8, "Mn": 15.1, "Ga": 14.5, "Se": 31.3}}, "structure": {"cell": {"a": 7.892, "b": 10.853, "c": 7.894, "beta": 90.03}, "sites": [["Zn", "2a", 0, 0, 0], ["Mn", "2b", 0, 0.4986, 0.5], ["Ga", "2a", 0, 0.4984, 0], ["Ga", "2b", 0, 0.0002, 0.5], ["Ga", "4c", 0.2497, 0.2494, 0.7533], ["Se", "4c", 0.0103, 0.8673, 0.7467], ["Se", "4c", 0.0125, 0.3633, 0.2413], ["Se", "4c", 0.2425, 0.1354, 0.4904], ["Se", "4c", 0.2455, 0.6313, 0.9871]], "relaxed_in": "r²SCAN+rVV10", "starting_structure": "a calculated one from the Alexandria database"}, "ground_state": {"method": "r²SCAN+rVV10", "program": "our DFT code", "energy_above_hull_meV_per_atom": 1, "magnetic_order": "antiferromagnetic"}, "run_times": {"this_property": ["Our DFT code, r²SCAN+rVV10 single point with Bader charges (28 atoms, 64 k-points, spin-polarised): 2.4 min on 16 vCPUs (AMD EPYC)."]}}